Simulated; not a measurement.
{"formula": "HfRh3Al2", "space_group": "P4/mmm", "property": "plasma frequency and Fermi velocity", "method": {"name": "r²SCAN", "program": "The DFT code and BoltzTraP2 26.3.1", "known_error": "In our tests on 28 metals, its plasma frequencies missed the measured ones by 13% in the median and were mostly too high, most of all in the magnets Fe and FeSn, at 1.7 and 2.6 times the measured."}, "notes": ["BoltzTraP2 interpolated the bands from 225 irreducible k-points. The sums over the Fermi surface are at 300 K, without spin–orbit coupling. The plasma frequency is Drude's, unscreened. All electrons are taken to have one mean free path λ, which isn't calculated. Correlations that make electrons heavier are left out."], "values": {"plasma_frequency_eV": 5.0, "rms_fermi_velocity_1e5_m_per_s": 6.36, "resistivity_times_mean_free_path_1e-16_ohm_m2": 14.1, "lowest_plasma_frequency_eV": 4.59, "highest_plasma_frequency_eV": 5.74, "resistivity_times_mean_free_path_along_best_axis_1e-16_ohm_m2": 11.5, "resistivity_times_mean_free_path_along_worst_axis_1e-16_ohm_m2": 15.8}, "structure": {"cell": {"a": 2.973, "c": 9.846}, "sites": [["Hf", "1a", 0, 0, 0], ["Rh", "1d", 0.5, 0.5, 0.5], ["Rh", "2h", 0.5, 0.5, 0.1927], ["Al", "2g", 0, 0, 0.3446]], "relaxed_in": "r²SCAN", "starting_structure": "a calculated one from the Alexandria database"}, "ground_state": {"method": "r²SCAN", "program": "dft", "energy_above_hull_meV_per_atom": 55, "magnetic_order": "none"}, "notes_on_the_results": {"notes": ["The plasma frequency is 4.59 eV in the ab plane and 5.74 along c, with a root mean square of 5.00. On their own k-mesh, these sums have 0.34 states per eV and atom at the Fermi level.", "The resistivity times λ is 15.8 × 10⁻¹⁶ Ω m² in the ab plane and 11.5 along c, with a harmonic mean of 14.1."]}, "run_times": {"this_property": ["r²SCAN single point with band energies, 3 runs (6 atoms, 484 k-points): from 12 s (bands at 98 k-points) to 16 s (bands at 320 k-points) on 4 vCPUs, summing to 41 s.", "BoltzTraP2, band interpolation and Boltzmann transport, 2 runs (6 atoms, 7 bands): 15 s (225 irreducible k-points) and 16 s (98 irreducible k-points) on 4 vCPUs (Intel Xeon).", "Together these used 4.8 vCPU-minutes."]}}